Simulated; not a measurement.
{"formula": "Hf5Fe4In", "space_group": "P4/mmm", "property": "relaxed structure and formation energy", "method": {"name": "r²SCAN", "program": "our DFT code", "known_error": "On magnetic metals in our tests, it missed measured formation enthalpies by 0.08 eV per atom and volumes by 2% on average. Its competing phases and elements may have used any of our builds. Put on one zero, their energies agreed within 0.13 meV per atom in nine of ten, but about one magnetic run in fifty ended in another state."}, "notes": ["A learned potential took the relaxation's first steps, and DFT finished it. No distortion of lower symmetry was looked for, except any that an order of spins or orbitals brings, so the crystal may be unstable against one.", "The values with spin–orbit coupling rest on a further run, with no atom moved and the spins started along c. All the others leave it out. In our tests on six compounds, our DFT code and VASP differed by 0.01 eV per atom on average in the coupling's effect on the formation energy.", "The hull is built from a list of measured and predicted phases of these elements, in the same method. Most of those were relaxed by a learned potential and then loosely by DFT, which in a few left the potential's cell as it was.", "In our tests the cohesive energies of 22 transition metals missed by 0.4 eV per atom on average, and a compound carries its elements' errors in proportion.", "The states at the Fermi level are averaged over about 0.1 eV.", "A label such as Hf1 counts that element's sites, in the structure's order.", "Our list of phases has no other structure of this formula, so none was compared.", "r²SCAN puts the magnetic metals Cr, Fe and Co too low in energy beside many of their compounds, so one that has been made can seem unstable, most of all where that element is among its competing phases. In our tests, the formation energies of CoSb, Co₂P, Zr₂Co, HfCo₂, FeGe, FeSi and Cr₃Si lay about 0.1 to 0.2 eV per atom above measured ones, but those of Pt's alloys with Cr or Fe (CrPt₃, FePt, FePt₃ and Fe₃Pt) lay about as far below.", "r²SCAN can give a metal moments that are too large, or that the real one lacks, and can choose the wrong order."], "caution": "Some of these results are doubtful; see the notes after them.", "values": {"formation_energy_eV_per_atom": -0.143, "energy_above_hull_meV_per_atom": 85, "cohesive_energy_eV_per_atom": 5.43, "band_gap_eV": 0.0, "states_at_fermi_level_per_eV_per_atom": 0.47, "unenhanced_sommerfeld_coefficient_mJ_per_K2_per_mol_of_atoms": 1.11, "density_g_per_cm3": 12.15, "volume_Å3_per_atom": 16.82, "magnetic_order": "antiferromagnetic", "kind_of_order_is_decided_in_this_method": true, "net_moment_μB_per_formula_unit": 0.0, "formation_energy_with_spin_orbit_eV_per_atom": -0.154, "band_gap_with_spin_orbit_eV": 0.0, "states_at_fermi_level_with_spin_orbit_per_eV_per_atom": 0.48, "dimensions_of_bonding": 3, "is_polar": false, "nearest_neighbours_Å": {"Hf–Fe": 2.68, "Hf–In": 3.11}, "neighbours": {"Hf1": "8 Fe at 2.74 Å and 6 Hf (2 at 3.13 and 4 at 3.16 Å)", "Hf2": "8 Fe (4 at 2.72 and 4 at 2.77 Å) and 6 Hf (2 at 3.13 and 4 at 3.16 Å)", "Hf3": "4 Fe at 2.68 Å, 4 In at 3.11 Å and 5 Hf (1 at 3.13 and 4 at 3.16 Å)", "Fe1": "8 Hf (4 at 2.72 and 4 at 2.74 Å) and 6 Fe (5 at 3.16 and 1 at 3.20 Å)", "Fe2": "8 Hf (4 at 2.68 and 4 at 2.77 Å) and 5 Fe (4 at 3.16 and 1 at 3.20 Å)", "In": "8 Hf at 3.11 Å and 4 In at 3.16 Å [cuboctahedron]"}, "shortest_distances_of_other_pairs_Å": {"Fe–In": 3.64}, "lowest_mixture_of_other_formulas": [{"formula": "HfFe2", "space_group": "Fd-3m", "share_of_atoms": 0.6, "formation_energy_eV_per_atom": -0.256, "structure_is_from": "the Materials Project"}, {"formula": "Hf3In", "space_group": "I4/mmm", "share_of_atoms": 0.4, "formation_energy_eV_per_atom": -0.185, "structure_is_by_analogy": true}], "energy_above_that_mixture_meV_per_atom": 85}, "structure": {"cell": {"a": 3.16, "c": 16.837}, "sites": [["Hf", "1a", 0, 0, 0], ["Hf", "2g", 0, 0, 0.186], ["Hf", "2g", 0, 0, 0.3719], ["Fe", "2h", 0.5, 0.5, 0.0938], ["Fe", "2h", 0.5, 0.5, 0.2836], ["In", "1d", 0.5, 0.5, 0.5]], "relaxed_in": "r²SCAN", "before_relaxation": {"source": "a calculated one from the Alexandria database", "space_group": "P4/mmm", "cell": {"a": 3.092, "c": 17.564}, "sites": [["Hf", "1a", 0, 0, 0], ["Hf", "2g", 0, 0, 0.1812], ["Hf", "2g", 0, 0, 0.3636], ["Fe", "2h", 0.5, 0.5, 0.0903], ["Fe", "2h", 0.5, 0.5, 0.272], ["In", "1d", 0.5, 0.5, 0.5]]}}, "notes_on_the_results": {"notes": ["The formation energy is relative to hcp Hf, ferromagnetic bcc Fe and tetragonal In.", "In its magnetic order, a distortion strains the crystal by up to 0.9%, which is averaged out in the structure that is given."]}, "run_times": {"relaxation_and_ground_state": ["The learned potential PET-OMat, first guess at the structure, which DFT may not use (10 atoms): 8 s on 4 vCPUs (AMD EPYC).", "Our DFT code, r²SCAN single point, 23 runs: from 11 s (10 atoms, 196 k-points, light settings) to 97 s (10 atoms, 196 k-points, spin-polarised, light settings) on 4 vCPUs, summing to 16 min.", "Our DFT code, r²SCAN single point, 25 runs (spin-polarised): from 16 s (20 atoms, 128 k-points, light settings) to 67 s (20 atoms, 256 k-points) on 16 vCPUs, summing to 14 min.", "Our DFT code, r²SCAN relaxation, 10 runs: from 15 s (10 atoms, 288 k-points, 6 steps) to 90 s (20 atoms, 256 k-points, spin-polarised, 4 steps) on 16 vCPUs (AMD EPYC), summing to 7.3 min.", "Our DFT code, r²SCAN single point, 3 runs (10 atoms, spin-polarised, light settings): from 57 s (162 k-points) to 99 s (256 k-points) on 4 vCPUs, summing to 3.6 min.", "Our DFT code, r²SCAN single point with band energies (20 atoms, 256 k-points, bands at 156 k-points, spin-polarised): 1.9 min on 16 vCPUs (AMD EPYC).", "Our DFT code, r²SCAN single point with density of states (20 atoms, 72 k-points, 576-point k-mesh for the density of states, spin-polarised): 56 s on 16 vCPUs (AMD EPYC).", "Our DFT code, r²SCAN+SOC single point with density of states (20 atoms, 72 k-points, 576-point k-mesh for the density of states): 4.6 min on 16 vCPUs (AMD EPYC).", "Together these used 9.0 vCPU-hours."]}}